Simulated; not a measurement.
{"formula": "C11H9F2N3O2", "space_group": "P2_1", "property": "effective masses", "method": {"name": "r²SCAN+rVV10 without spin–orbit coupling or phonons, as the bare bands' conductivity masses, averaged over each edge's carriers at 300 K", "program": "The DFT code and BoltzTraP2 26.3.1"}, "notes": ["A carrier's mass is the harmonic mean over directions.", "The distance to the next band is the least at one k-point, among the states within 0.1 eV of the edge.", "A density-of-states mass gives the effective density of states at 300 K, and can lie under the conductivity mass where a band isn't parabolic.", "Values are capped at 50 mₑ. A heavier mass is only rough, and the interpolation's noise can make it far too light.", "Coordinates of k are in the reciprocal axes of the conventional cell.", "The remaining notes are on the crystal's structure and ground state.", "In a crystal of molecules, the gap in r²SCAN+rVV10 was typically 35 to 45% narrower than by G₀W₀ in our tests."], "structure": {"cell": {"a": 8.331, "b": 5.188, "c": 11.984, "beta": 91.9}, "sites": [["C", "2a", 0.0249, -0.0023, 0.1136], ["C", "2a", 0.0357, 0.6965, 0.8222], ["C", "2a", 0.064, 0.3868, 0.2231], ["C", "2a", 0.1718, 0.8675, 0.4507], ["C", "2a", 0.188, 0.9956, 0.0963], ["C", "2a", 0.2259, 0.3739, 0.2025], ["C", "2a", 0.2938, 0.1811, 0.1389], ["C", "2a", 0.3008, 0.1922, 0.5566], ["C", "2a", 0.342, 0.2867, 0.6688], ["C", "2a", 0.4343, 0.5, 0.6961], ["C", "2a", 0.4692, 0.1732, 0.1168], ["H", "2a", 0.0159, 0.5424, 0.2717], ["H", "2a", 0.0518, 0.3496, 0.9228], ["H", "2a", 0.0867, 0.7141, 0.4667], ["H", "2a", 0.1201, 1.0096, 0.3928], ["H", "2a", 0.1629, 0.7089, 0.8079], ["H", "2a", 0.2808, 0.7865, 0.4175], ["H", "2a", 0.4931, 0.6422, 0.646], ["H", "2a", 0.4896, 0.105, 0.0327], ["H", "2a", 0.477, 0.8633, 0.873], ["O", "2a", 0.2074, 0.9829, 0.5582], ["O", "2a", 0.3474, 0.2935, 0.4721], ["N", "2a", 0.3009, 0.1667, 0.7647], ["N", "2a", 0.3629, 0.2933, 0.849], ["N", "2a", 0.4442, 0.4962, 0.8078], ["F", "2a", 0.2507, 0.8055, 0.0346], ["F", "2a", 0.3245, 0.5583, 0.2448]], "relaxed_in": "r²SCAN+rVV10", "starting_structure": "a measured one from the Crystallography Open Database"}, "values": {"electron_mass_mₑ": "over 50", "electron_masses_by_direction_mₑ": {"along b": "over 50", "along c": "over 50", "normal to the bc plane": "over 50"}, "electron_density_of_states_mass_mₑ": 31, "effective_density_of_conduction_states_at_300_K_per_cm3": 4.3e+21, "conduction_bottom_at": "zone-boundary point k = (0.5, 0, −0.5)", "distance_to_the_next_conduction_band_eV": 0.0, "hole_mass_mₑ": 15, "hole_masses_by_direction_mₑ": {"along b": 5.0, "at 3° from the normal to the bc plane": "over 50", "at 3° from c": "over 50"}, "hole_density_of_states_mass_mₑ": 20, "effective_density_of_valence_states_at_300_K_per_cm3": 2.2e+21, "valence_top_at": "zone-boundary point k = (0, 0.5, 0.5)", "distance_to_the_next_valence_band_eV": 0.0}, "ground_state": {"method": "r²SCAN+rVV10", "program": "dft", "energy_above_hull_meV_per_atom": 339, "magnetic_order": "none"}, "notes_on_the_results": {"notes": ["The conduction band comes within 0.02 eV of its bottom at a point near k = (0.31, 0.42, 0.44) too.", "Electrons, whose edge lies at the zone-boundary point k = (0.5, 0, −0.5): 100 mₑ along b, 220 along c and 860 normal to the bc plane, with a harmonic mean of 190. Their band comes within 0.02 eV of that edge at a point near k = (0.31, 0.42, 0.44), where the gap counts as direct. Their density-of-states mass, with all bands and valleys, is 31.0 mₑ. At the edge's own wavevector, the next band lies 0.04 eV higher. Among the states within 0.1 eV of the edge, that vertical distance falls to zero.", "The valence band comes within 0.02 eV of its top at a point near k = (0.31, 0.42, 0.44) too.", "Holes, whose edge lies at the zone-boundary point k = (0, 0.5, 0.5): 5.05 mₑ along b, 1500 at 3° from the normal to the bc plane and 3400 at 3° from c, with a harmonic mean of 15.1. Their band comes within 0.02 eV of that edge at a point near k = (0.31, 0.42, 0.44), where the gap counts as direct. Their density-of-states mass, with all bands and valleys, is 19.7 mₑ. Two bands meet at the edge, to within 5 meV.", "The remaining notes are on the crystal's structure and ground state.", "Its volume ends 7% smaller than in the measured structure from which it began. The calculation leaves out thermal and zero-point expansion."], "on_the_method": {"known_error": "We have no test on crystals of molecules or on bands as narrow as its electrons' and holes', whose masses depend strongly on the functional, and whose real carriers often hop as small polarons."}}, "run_times": {"this_property": ["r²SCAN+rVV10 single point with band energies, 5 runs (54 atoms, 24 k-points): from 14 s (bands at 2 k-points) to 1.9 min (bands at 320 k-points) on 16 vCPUs (Intel Xeon), summing to 5.6 min.", "BoltzTraP2, band interpolation and Boltzmann transport (54 atoms, 8 bands, 188 irreducible k-points): 3 s on 4 vCPUs (AMD EPYC).", "Together these used 89 vCPU-minutes."]}}